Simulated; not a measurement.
{"formula": "Ca2ScWO6", "space_group": "P2_1/c", "property": "surface energy and band edges", "of": {"face": "(0 0 1)", "terminations": ["Ca2O2, with 2 O at 1.59 Å beneath it as cut", "2 O, with ScW at 0.38 Å beneath it as cut"]}, "method": {"name": "r²SCAN+U (U = 3 eV on W) on a slab, with HSE06 for the band edges that are marked so", "program": "dft", "known_error": "Magnets with a gap are untested, and on ten faces of other crystals ionisation energies were on average 0.8 eV too low in r²SCAN and 0.4 eV off in HSE06, and up to 1.7 and 1.1 too low. No slab in those tests had a U."}, "notes": ["The slab was started in the crystal's magnetic order, and no other was tried at the face.", "The band edges are the crystal's own, and leave out the face's states in the gap, which either side may hold.", "The moments are sizes, for each element's outermost atoms, however deep those lie. Each is within a sphere whose radius is about 0.4 of its atom's shortest bond, so a change in that bond at the face changes the value by that alone.", "The cut breaks 19.5 Ca–O (2.36 to 2.74 Å), 3.3 Sc–O (2.08 Å) and 3.3 W–O (2.01 Å) bonds per nm², for the two new faces together.", "The slab's two sides differ, so its energy and stress are their means, and any pair of numbers is in the order of the terminations.", "The slab is bare and stoichiometric. A learned potential (PET-OMat) chose its cut and starting positions, from which r²SCAN+U relaxed it, with its middle held. A reconstruction may have been missed.", "The values leave out spin–orbit coupling.", "The remaining notes are on the crystal's structure and ground state.", "The gap in r²SCAN+U may be too narrow, but a U on Mo or W can also open a gap in a crystal that is really a metal.", "The magnetic orders were compared without spin–orbit coupling, which is strong on W, and can change which is lowest.", "r²SCAN+U can choose the wrong magnetic order, or give one to a crystal that really has none.", "A U can give moments to a compound with one d electron that really has none, as it does the metal SrVO₃, and VO₂, whose ions really pair."], "caution": "Some of these results are doubtful; see the notes after them.", "values": {"mean_surface_energy_J_per_m2": 1.31, "ionisation_energy_eV": [2.49, 3.85], "electron_affinity_eV": [1.45, 2.81], "ionisation_energy_hse06_eV": [2.22, 3.59], "electron_affinity_hse06_eV": [1.22, 2.6], "filled_surface_states_above_valence_top_eV": 0.18, "mean_tensile_surface_stress_averaged_over_directions_N_per_m": -0.3, "outer_atoms_move_out_from_slab_middle_A": [{"O": -0.07, "Ca": -0.27}, {"O": {"least": -0.26, "greatest": 0.11}}], "moment_within_spheres_of_topmost_atoms_μB": [{"W": 0.41}, {"W": 0.37}], "their_moment_within_spheres_in_the_crystal_μB": [{"W": 0.43}, {"W": 0.43}]}, "structure": {"cell": {"a": 5.461, "b": 5.633, "c": 9.631, "beta": 125.2}, "sites": [["Ca", "4e", 0.2435, 0.0533, 0.752], ["Sc", "2a", 0, 0, 0], ["W", "2d", 0.5, 0, 0.5], ["O", "4e", 0.1674, 0.1874, 0.4554], ["O", "4e", 0.2552, 0.7044, 0.4486], ["O", "4e", 0.3504, 0.0324, 0.2556]], "relaxed_in": "r²SCAN+U (U = 3 eV on W)", "starting_structure": "a calculated one from the Alexandria database", "slab": {"atoms": 60, "thickness_A": 23.6, "surface_cell": {"a": 5.46, "b": 5.63, "gamma": 90.0}}}, "ground_state": {"method": "r²SCAN+U", "program": "dft", "energy_above_hull_meV_per_atom": 18, "magnetic_order": "ferromagnetic", "kind_of_order_is_decided_in_this_method": false}, "notes_on_the_results": {"notes": ["In HSE06 the crystal and the slab may have their open shells in different states, so its band edges are less sure.", "In the slab's middle, the orbitals that have a U started from the crystal's own filling. Near its faces they went on from a thinner slab's, which had started from that too. The free atoms were slightly shaken. Some or all of the outer W ions ended in another filling than the crystal's. The outer ions' other fillings weren't searched, and one may lie lower.", "The remaining notes are on the crystal's structure and ground state.", "The lowest calculated mixture of competing phases rests on the fitted energy of W, with which that metal's compounds are usually off by 0.1 eV for each of its atoms, and seldom by over 0.3. Alloys and other metal-rich compounds of W are left out in r²SCAN+U, and one of them might lower the mixture.", "The magnetic order is undecided, since the lowest states are too close to rank with confidence.", "The gap depends on the order: in r²SCAN+U and on the same k-points, another state, with opposed spins and no net moment, has a gap that is 0.32 eV wider."]}, "run_times": {"this_property": ["The learned potential PET-OMat, first guess at the structure, which DFT may not use (20 atoms): 8 s on 4 vCPUs (AMD EPYC).", "The learned potential PET-OMat, screening and relaxations of candidate slabs, 3 runs (at most 96 atoms): from 1.8 min (1 face) to 5.6 min (14 faces) on 16 vCPUs (AMD EPYC), summing to 9.5 min.", "r²SCAN+U single point, 15 runs (spin-polarised): from 10 s (20 atoms, 60 k-points) to 4.1 min (60 atoms, 30 k-points, cell with vacuum) on 16 vCPUs (Intel Xeon), summing to 17 min.", "r²SCAN+U relaxation in a fixed cell, 10 runs (spin-polarised): from 40 s (20 atoms, 60 k-points, 6 steps) to 5.0 min (40 atoms, 9 k-points, cell with vacuum, 16 steps) on 16 vCPUs (Intel Xeon), summing to 25 min.", "r²SCAN+U single point with band energies, 3 runs (60 atoms, spin-polarised, cell with vacuum): from 3.6 min (12 k-points, bands at 29 k-points) to 4.6 min (30 k-points, bands at 38 k-points) on 16 vCPUs (Intel Xeon), summing to 12 min.", "r²SCAN+U single point with band energies (20 atoms, 36 k-points, bands at 1 k-point, spin-polarised): 45 s on 4 vCPUs (Intel Xeon).", "HSE06 single point with band energies, 2 runs (20 atoms, 36 k-points, bands at 2 k-points, spin-polarised): 83 s to 1.7 min each on 16 vCPUs (Intel Xeon).", "PBEsol+U single point, 2 runs (20 atoms, 12 k-points, spin-polarised): 10 to 12 s each on 4 vCPUs (AMD EPYC).", "PBEsol+U search for the lowest filling of the orbitals (20 atoms, 12 k-points, spin-polarised, light settings): 1.7 min on 4 vCPUs (AMD EPYC).", "HSE06 single point, 3 runs (40 atoms, spin-polarised, cell with vacuum): from 31 min (9 k-points) to 83 min (6 k-points) on 16 vCPUs (Intel Xeon), summing to 2.6 h.", "Together these used 59 vCPU-hours.", "These runs were for 4 cuts of its faces together."]}}